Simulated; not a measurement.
{"formula": "ZrCuP", "space_group": "P-6m2", "property": "Bader charges", "method": {"name": "r²SCAN, with Bader's analysis of the density", "program": "our DFT code", "known_error": "In our tests on over 100 crystals, our DFT code's and VASP's mean charges of an element differed by 0.01 e in the median, and by about 0.3 e at most, in perchlorates, where our DFT code's match a calculation with all the electrons."}, "notes": ["A Bader charge is not an oxidation state: in a salt it's usually smaller, and in an alloy it also counts how the atoms share the space.", "Our own script averages the atoms' charges, and gives any maximum of the density on a bond between two like atoms of a non-metal or metalloid to those atoms.", "Electrons between the atoms, as in an electride, count as an atom's unless the density has a maximum there."], "structure": {"cell": {"a": 3.798, "c": 3.644}, "sites": [["Zr", "1a", 0, 0, 0], ["Cu", "1d", "1/3", "2/3", 0.5], ["P", "1f", "2/3", "1/3", 0.5]], "relaxed_in": "r²SCAN", "starting_structure": "a calculated one from the Alexandria database"}, "values": {"mean_charges_e": {"Zr": 1.64, "Cu": -0.41, "P": -1.22}, "mean_basin_volumes_Å3": {"Zr": 14.0, "Cu": 13.3, "P": 18.2}}, "ground_state": {"method": "r²SCAN", "program": "our DFT code", "energy_above_hull_meV_per_atom": 85, "magnetic_order": "none"}, "run_times": {"this_property": ["Our DFT code, r²SCAN single point with Bader charges (3 atoms, 5,400 k-points): 35 s on 4 vCPUs (Intel Xeon)."]}}